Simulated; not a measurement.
{"formula": "Ba2GeO4", "space_group": "P2_1/c", "property": "point defect", "of": {"defect": "K on Ba's site", "site": ["Ba", "4e", 0.3192, 0.658, 0.5793]}, "method": {"name": "r²SCAN supercell at one k-point, searched from several starting structures in PBEsol, relaxed in VASP, given its energies by single points in our DFT code, corrected for its size, and set against HSE06's band edges", "program": "VASP 6.6.1 for the supercells' structures, with our DFT code for their energies, our DFT code for the band edges and the permittivity, and pydefect 0.10.1 for the correction", "known_error": "Twenty-four acceptors' levels were 0.26 eV from measured ones on average, and mostly too deep, and localised holes were up to 0.8 eV too deep; formation energies were 0.5 eV off for Schottky and Frenkel pairs, nearly all in halides, and a like calculation of neutral oxygen vacancies was 0.8 eV off. All those tests but the oxygen vacancies' had VASP's energies for the supercells, and not our DFT code's. The cells weren't relaxed again in our DFT code, which would usually change the energies only slightly. A capture's relaxation and emission peak are more sensitive to that."}, "notes": ["Charges from +1 to −1 were calculated, in a supercell of 56 atoms whose images lie 9.7 Å apart. There, at one mean-value k-point, away from Γ, VASP relaxed eleven defect structures with PBEsol, and then, with r²SCAN, the best at each charge that the defect held. A relaxation stops, often at its first step in the second functional, once it is predicted to gain under 4 meV more in the first or 8 meV in the second, and that gain is counted. One that runs out of steps may have up to 50 meV left. The size correction (after Kumagai and Oba) uses a static permittivity of 13 to 21 by axis. Of two sites it is on the one that is lowest at a charge of −1, by 0.36 eV in PBEsol. Its other charges were started only there, and on another site its levels may differ.", "This K has no valence electron left to give once the defect's charge is −1, so at +1 the further holes are on the host's atoms. Only the nearest neighbours are listed, so longer bonds may be left out. HSE06 often makes so wide a gap too narrow, by a few tenths of an eV or, in the widest, by over 2 eV, so levels may lie further from one edge or both than is given, and one just inside the true gap may be missed. The edges' error also passes into the formation energies of charged states, and of those with a shallow or localised carrier.", "The remaining notes are on the crystal's structure and ground state.", "The gap in r²SCAN is typically 20 to 30% too narrow, by our tests."], "caution": "Some of these results are doubtful; see the notes after them.", "values": {"host_band_gap_eV": 5.83, "stable_charges": [1, 0, -1], "transition_levels": [{"charges": "+1/0", "above_valence_band_eV": null, "below_conduction_band_eV": null}, {"charges": "0/-1", "above_valence_band_eV": 1.33, "below_conduction_band_eV": 4.49, "kind": "hole localised at the defect"}], "formation_energy_with_fermi_level_at_valence_band_top_eV": {"+1": null, "0": 1.07, "-1": 2.4}, "formation_energy_with_fermi_level_in_mid_gap_eV": -0.51, "growth_for_these_energies": {"favours_the_defect": "most", "chemical_potentials_from_elements_at_0_K_eV": {"K": -1.92, "Ba": -5.09}, "in_equilibrium_with": ["O₂ gas at 1000 K and 1 bar", "solid K₂GeO₃ (structure by analogy)"]}, "unpaired_electrons": {"+1": null, "0": 1, "-1": 0}, "capture_of_a_carrier": {"charge_before": 0, "captures": "electron", "zero_phonon_line_eV": 4.49, "relaxation_energy_eV": 1.41, "mean_phonon_energy_meV": 47, "huang_rhys_factor": 30.1, "classical_barrier_to_nonradiative_capture_eV": 1.68, "emission_peak_if_radiative_eV": 3.08, "emission_width_at_300_K_eV": 0.72}}, "structure": {"cell": {"a": 6.01, "b": 7.61, "c": 11.832, "beta": 118.13}, "sites": [["Ba", "4e", 0.0355, -0.0012, 0.3028], ["Ba", "4e", 0.3192, 0.658, 0.5793], ["Ge", "4e", 0.336, 0.2209, 0.5805], ["O", "4e", 0.1459, 0.1805, 0.1399], ["O", "4e", 0.231, 0.1826, 0.9269], ["O", "4e", 0.299, 0.5074, 0.073], ["O", "4e", 0.3457, 0.7222, 0.3249]], "relaxed_in": "r²SCAN", "starting_structure": "a calculated one from the Alexandria database"}, "ground_state": {"method": "r²SCAN", "program": "our DFT code", "energy_above_hull_meV_per_atom": 0, "magnetic_order": "none"}, "notes_on_the_results": {"notes": ["Aligned by the mean electrostatic potential, HSE06's valence-band top lies 0.78 eV below r²SCAN's, and its conduction-band bottom 0.21 eV above r²SCAN's, whose gap is 4.83 eV with the supercell's settings. Unless it is said below, a deep level stays put while those edges move, so its depth changes by that edge's shift.", "The formation energies and levels are from single points in our DFT code with r²SCAN, at the same k-point, on the structures that VASP relaxed: the perfect cell's and the defect's at charges of +1, 0 and −1, and also as the trapped hole distorts it. The elements' energies are our DFT code's too, as the chemical potentials are. The structures, the spins, the orbitals that decide which states count and the relaxation that follows a capture are VASP's. So are r²SCAN's own gap and band edges above, and the energy by which the perfect crystal traps a carrier, which therefore compares only roughly with the energies here.", "The level (+1/0) isn't settled, since if the localised hole comes out too deep, it comes out too near the valence band. At the level (0/−1) the hole is localised on a pair of O that were 3.21 Å apart. Its energy is taken from the orbital that it empties, in the distorted cell with that orbital filled, since r²SCAN would spread it out, and moves with the valence-band top from r²SCAN to HSE06.", "At a charge of −1, it has 5 O at 2.60 to 3.06 Å, where Ba had 6 O at 2.55 to 3.06 Å (of which 1 O is now 3.21 Å away). At a charge of +1, it has 8 O at 2.66 to 3.16 Å and 1 Ge at 3.08 Å, where Ba had 7 O at 2.55 to 3.13 Å, and lies 0.3 Å off the site, and one O atom has moved 1.3 Å off its site, and two O have formed a bond of 1.52 Å. At a charge of 0 the defect has the localised hole. It is shared by two O, which close from 3.21 to 2.50 Å and hold 59% and 28% of its orbital.", "At a charge of 0 the defect can capture an electron from the conduction-band bottom, which frees 4.49 eV. The atoms then move, by 4.6 amu^½ Å in mass-weighted distance, and give 1.41 eV to phonons, so the emission peaks at 3.08 eV. Of that relaxation, 0.40 eV is the correction for the cell's size, mostly for the ions' polarisation beyond it. The motion and its forces are only those within the cell. By the forces that set off that motion, the phonons' mean energy is 47 meV, and so the Huang–Rhys factor is 30. That makes the band 0.61 eV wide at half its height in the cold, and 0.72 eV at 300 K. The two states' parabolas cross 1.7 eV up, which is the classical barrier to capture without light. Any error in HSE06's gap passes into these energies. Stiff modes rule the phonons' mean energy, so the Huang–Rhys factor is a lower bound. The electron is taken from its band's edge, though by this method it first traps itself in this crystal, by 0.62 eV, which would lower the zero-phonon line by as much. In our tests in GaN, this method's emission peaks were 0.15 to 0.9 eV too low.", "By this method a hole also traps itself in the perfect crystal, by 0.92 eV, so no more than the rest of its depth binds it to the defect.", "O₂ is taken as no richer than at 1000 K and 1 bar, and all else is at 0 K. With the Fermi level less than 3.43 eV below the conduction-band bottom its energy is below zero, so it would form until it had pushed the Fermi level back.", "With two or more holes, this defect may have a lower structure than the search found, since two O atoms can then bond, and not every pair was tried. So the values that this is likeliest to change aren't given, and the others are for the structures that were found."]}, "run_times": {"this_property": ["Our DFT code, r²SCAN single point (28 atoms, 24 k-points): 15 s on 4 vCPUs (AMD EPYC).", "Our DFT code, HSE06 single point with band energies (28 atoms, 12 k-points, bands at 1 k-point): 2.2 min on 16 vCPUs (AMD EPYC).", "Our DFT code, r²SCAN single point with band energies (28 atoms, 40 k-points, bands at 4 k-points): 11 s on 16 vCPUs (AMD EPYC).", "Our DFT code, r²SCAN DFPT Γ-point phonons, permittivity and Born charges with their ground state (28 atoms, 24 k-points, further k-points of its own for the field's response): 2.0 min on 16 vCPUs (AMD EPYC).", "pydefect, finite-size charge corrections, 22 runs: 2 to 3 s each on 4 vCPUs, summing to 45 s.", "Our DFT code, r²SCAN single point, 5 runs (56 atoms, 1 k-point): from 25 s to 62 s (spin-polarised) on 4 vCPUs (Intel Xeon), summing to 3.2 min.", "Our DFT code, r²SCAN single point with band energies (28 atoms, 40 k-points, bands at 12 k-points): 86 s on 4 vCPUs (Intel Xeon).", "Its runs, timed or not, include those on the perfect crystal, and any on an element, but not those behind its hull of competing phases."]}}